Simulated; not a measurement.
{"formula": "Y3Mg3PdGa2", "space_group": "P-62m", "property": "vacancy", "of": {"defect": "Pd vacancy", "charge": 0}, "method": {"name": "r²SCAN supercell, relaxed in a fixed cell", "program": "dft", "known_error": "In 25 pure metals the vacancy's energy was 0.3 eV from the measured one on average and up to 1.1 eV off; no alloy or metallic compound was checked, and of magnetic compounds only two oxides, whose O vacancies were 0.3 and 0.9 eV too high."}, "notes": ["It is in a supercell of 54 atoms that repeats every 11.3 Å.", "In the compound the chemical potential of Pd is at most its element's, and wherever it is lower, the vacancy costs less by as much."], "caution": "Some of these results are doubtful; see the notes after them.", "values": {"formation_energy_with_its_atom_put_in_its_element_eV": 2.51, "the_same_with_no_atom_moved_eV": 2.61, "element_as": "fcc Pd (space group Fm-3m, ferromagnetic in r²SCAN, unlike the real metal; the moments lower that metal by about 10 meV per Pd atom)", "change_of_net_moment_muB": null}, "structure": {"cell": {"a": 7.324, "c": 4.312}, "sites": [["Y", "3f", 0.4152, 0, 0], ["Mg", "3g", 0.7601, 0, 0.5], ["Pd", "1a", 0, 0, 0], ["Ga", "2d", "1/3", "2/3", 0.5]], "relaxed_in": "r²SCAN", "starting_structure": "a calculated one from the Open Quantum Materials Database"}, "ground_state": {"method": "r²SCAN", "program": "dft", "energy_above_hull_meV_per_atom": 0, "magnetic_order": "none"}, "notes_on_the_results": {"notes": ["Relaxing moves the nearest atoms: 6 Mg by 0.03 Å outwards; 3 Y by 0.08 Å outwards.", "A learned potential (PET-OMat) gave DFT its first guess, and found no other low minimum by pushing the atoms around this vacancy.", "It came out with a moment of 1.2 μB, which isn't settled, since r²SCAN gives false moments to some non-magnetic metals."]}, "run_times": {"this_property": ["The learned potential PET-OMat, relaxations of a supercell with a vacancy (53 atoms, 1 defect position): 19 s on 16 vCPUs (Intel Xeon).", "r²SCAN relaxation in a fixed cell, 3 runs (3×3×3 k-mesh): from 30 s (54 atoms, 3 steps) to 2.7 min (53 atoms, spin-polarised, 3 steps) on 16 vCPUs, summing to 4.0 min.", "r²SCAN single point, 5 runs (53 atoms, spin-polarised): from 2.5 min (3×3×3 k-mesh) to 9.3 min (5×5×5 k-mesh) on 16 vCPUs (Intel Xeon), summing to 22 min.", "r²SCAN single point, 2 runs (9 atoms): 26 s (162 k-points) and 67 s (750 k-points) on 4 vCPUs (Intel Xeon).", "Together these used 7.1 vCPU-hours.", "Its runs, timed or not, include those on the perfect crystal, but not any shared ones behind its element's energy."]}}